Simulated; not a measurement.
{"material": "amorphous Sr₀.₉Hf₀.₁O₁.₁ on monolayer WS₂", "family": "amorphous insulators on monolayer channels", "design": {"channel": "WS2", "host": "Sr", "guest": "Hf", "share": 0.1, "nitrogen": 0}, "what": "one cell of amorphous Sr₀.₉Hf₀.₁O₁.₁", "formula": "Hf5Sr43O53", "method": "Quenched from the melt with the learned potential PET-MAD, which also gave the vibrations, and relaxed with its cell in r²SCAN (our DFT code). The gap with vibrations is from one snapshot, so its difference from the gap at rest is noisy. A gap is at Γ. It passes over one filled level for every 20 anions, and up to as many empty ones that are spread over fewer than ten atoms. Our DFT code is version 0.2.0, and VASP is version 6.6.1, in our patched build r10. PET-MAD gives forces in two ways, as the gradient of its energy and by a quicker direct prediction, which needn't agree with it. This cell was quenched with the gradient, and the glasses in the method's own check against measurements with the direct forces. The optical permittivity is from r²SCAN in VASP.", "check_against_measurements": {"summary": "This method failed its check, against 20 barriers for holes by photoemission on MoS₂ and WS₂ of one or more layers. A change of insulator was 1.31 eV off (root mean square), where 0.5 was allowed and predicting no change gives 1.28. The values were 1.0 eV off, and the worst, one each of TiO₂ and ZnO, 2.5 eV. Three changes of channel on silica were 0.95 eV off, against 0.57. Six conduction edges by internal photoemission were from 0.4 eV too low to 1.4 eV too high. These figures are from before hydrogen was tethered to the anions in the melt. The channel's gap, which the barrier for electrons subtracts, is unchecked, as are the density, the permittivity and the bonds.", "properties": {}}, "caveats": ["By our own rule, a cell is partly crystallised if its cations' strongest Bragg peak is over half a perfect crystal's. Glassy ones have 0.15 to 0.4 of it, and some lie between.", "The hybrid's gaps of these glasses can miss those of real films by about 2 eV either way. Silica's is 9.9 eV against a measured 8.9 (Afanas'ev and Stesmans, 2000)."], "quench_ps": 14.1, "partly_crystallised": false, "density_g_cm3": 4.766, "optical_permittivity_zz": 3.324, "gap_ev": {"r2scan": 2.841, "hse06": 3.756, "dielectric_dependent_pbe0": 4.901, "dielectric_dependent_pbe0_with_vibrations": 4.674}, "cations": {"Hf": {"anions_around": 5.2, "median_bond_angstrom": 2.083}, "Sr": {"anions_around": 5.209, "median_bond_angstrom": 2.507}}, "largest_force_left_ev_angstrom": 0.033, "structure_from_learned_potential": {"lattice_angstrom": [[12.422, 0.0, 0.0], [0.0, 12.422, 0.0], [0.0, 0.0, 12.422]], "sites_fractional": [["O", 0.1675, 0.1125, 0.1316], ["Sr", 0.3057, 0.5447, 0.2993], ["Sr", 0.9607, 0.7677, 0.9651], ["Sr", 0.0553, 0.5234, 0.1531], ["Sr", 0.2034, 0.9136, 0.4084], ["O", 0.0555, 0.0103, 0.5533], ["O", 0.1353, 0.5368, 0.596], ["Sr", 0.3129, 0.4697, 0.0204], ["O", 0.5852, 0.8418, 0.6553], ["Sr", 0.7712, 0.54, 0.0565], ["Sr", 0.5328, 0.3662, 0.2942], ["O", 0.2025, 0.3507, 0.904], ["O", 0.4795, 0.3209, 0.8846], ["O", 0.3146, 0.9443, 0.2462], ["Sr", 0.0649, 0.4867, 0.8816], ["Sr", 0.2466, 0.7432, 0.9492], ["O", 0.637, 0.1563, 0.9842], ["O", 0.0283, 0.9532, 0.3348], ["Sr", 0.4729, 0.9195, 0.7847], ["O", 0.6076, 0.8729, 0.9151], ["O", 0.8949, 0.8989, 0.8345], ["Sr", 0.8995, 0.0201, 0.6825], ["O", 0.9538, 0.4031, 0.0218], ["Sr", 0.0266, 0.7869, 0.2129], ["O", 0.1325, 0.8745, 0.0589], ["O", 0.9036, 0.4972, 0.4473], ["Sr", 0.4892, 0.8949, 0.3258], ["O", 0.8387, 0.0066, 0.4897], ["O", 0.9028, 0.2228, 0.6191], ["O", 0.6543, 0.2845, 0.4278], ["Sr", 0.9681, 0.0552, 0.1735], ["Sr", 0.7598, 0.8165, 0.2106], ["Sr", 0.5153, 0.0363, 0.0661], ["O", 0.4759, 0.2068, 0.1886], ["Sr", 0.9642, 0.1452, 0.4326], ["O", 0.11, 0.7356, 0.809], ["O", 0.3415, 0.7887, 0.6938], ["Sr", 0.2695, 0.6163, 0.7246], ["O", 0.2125, 0.3874, 0.1737], ["Sr", 0.5093, 0.4953, 0.7988], ["Sr", 0.8151, 0.2659, 0.0685], ["O", 0.6769, 0.6067, 0.8897], ["O", 0.1616, 0.591, 0.0105], ["O", 0.3915, 0.6124, 0.9029], ["Sr", 0.482, 0.7008, 0.5717], ["Hf", 0.6152, 0.2202, 0.8264], ["O", 0.8887, 0.9082, 0.0861], ["Sr", 0.2928, 0.2422, 0.2664], ["Sr", 0.5482, 0.7057, 0.991], ["Sr", 0.4462, 0.1249, 0.5728], ["O", 0.3415, 0.9752, 0.9858], ["Sr", 0.7187, 0.1849, 0.5788], ["Sr", 0.177, 0.8798, 0.6779], ["O", 0.5645, 0.0357, 0.4485], ["Sr", 0.5595, 0.3246, 0.0547], ["O", 0.7466, 0.127, 0.7759], ["O", 0.4297, 0.6931, 0.36], ["Sr", 0.7691, 0.6405, 0.4736], ["Sr", 0.7946, 0.3812, 0.3348], ["O", 0.8994, 0.768, 0.3673], ["O", 0.7028, 0.3888, 0.1659], ["O", 0.1421, 0.6463, 0.2786], ["O", 0.6447, 0.6747, 0.1529], ["Sr", 0.0475, 0.0021, 0.9148], ["Sr", 0.2718, 0.3914, 0.5574], ["O", 0.8573, 0.8014, 0.5922], ["O", 0.9482, 0.1466, 0.9774], ["Hf", 0.5618, 0.6323, 0.2849], ["O", 0.499, 0.1165, 0.7634], ["Sr", 0.3244, 0.2113, 0.8369], ["Hf", 0.1716, 0.1277, 0.6054], ["Sr", 0.9932, 0.3927, 0.5811], ["Hf", 0.2439, 0.9769, 0.1098], ["Sr", 0.6825, 0.8972, 0.5071], ["Sr", 0.761, 0.9942, 0.9457], ["O", 0.3704, 0.3721, 0.3963], ["O", 0.0831, 0.7932, 0.5245], ["O", 0.2806, 0.025, 0.5454], ["Sr", 0.5643, 0.4337, 0.5401], ["Sr", 0.0533, 0.6213, 0.4353], ["O", 0.6202, 0.9587, 0.203], ["O", 0.4651, 0.5272, 0.1911], ["Sr", 0.8897, 0.2586, 0.8187], ["O", 0.6402, 0.7593, 0.3713], ["O", 0.6535, 0.5898, 0.6304], ["O", 0.6256, 0.3205, 0.6897], ["O", 0.725, 0.3367, 0.8966], ["Hf", 0.9503, 0.8786, 0.4713], ["Sr", 0.7153, 0.7644, 0.7631], ["O", 0.4081, 0.5179, 0.6342], ["O", 0.8607, 0.193, 0.2622], ["O", 0.1221, 0.2446, 0.5043], ["Sr", 0.1015, 0.275, 0.0453], ["O", 0.9335, 0.4895, 0.7417], ["O", 0.295, 0.225, 0.6514], ["Sr", 0.9916, 0.6715, 0.675], ["Sr", 0.6575, 0.1241, 0.301], ["Sr", 0.7488, 0.4769, 0.76], ["O", 0.1336, 0.0748, 0.7574], ["O", 0.6339, 0.5237, 0.375], ["O", 0.9128, 0.6574, 0.1132]]}, "structure_after_r2scan": {"lattice_angstrom": [[12.433, 0.093, -0.251], [0.093, 12.219, -0.544], [-0.251, -0.544, 12.662]], "sites_fractional": [["O", 0.182, 0.1148, 0.12], ["Sr", 0.3018, 0.5345, 0.2961], ["Sr", 0.9503, 0.7381, 0.9661], ["Sr", 0.0423, 0.5186, 0.1431], ["Sr", 0.2199, 0.8862, 0.4015], ["O", 0.0319, 0.0331, 0.5739], ["O", 0.1248, 0.5504, 0.618], ["Sr", 0.2986, 0.4756, 0.0154], ["O", 0.6084, 0.8261, 0.6485], ["Sr", 0.7557, 0.5247, 0.0402], ["Sr", 0.5327, 0.3451, 0.3017], ["O", 0.1961, 0.3514, 0.9014], ["O", 0.4786, 0.3188, 0.8885], ["O", 0.314, 0.9573, 0.2636], ["Sr", 0.0506, 0.4797, 0.8644], ["Sr", 0.2416, 0.7458, 0.9639], ["O", 0.6447, 0.1523, 0.9776], ["O", 0.0395, 0.9566, 0.341], ["Sr", 0.4952, 0.9126, 0.7718], ["O", 0.6201, 0.865, 0.9094], ["O", 0.9053, 0.8795, 0.8284], ["Sr", 0.8806, 0.9977, 0.6907], ["O", 0.9498, 0.3859, 0.9997], ["Sr", 0.0215, 0.7827, 0.2128], ["O", 0.1297, 0.8797, 0.0783], ["O", 0.9061, 0.5032, 0.4437], ["Sr", 0.4958, 0.8953, 0.3143], ["O", 0.8329, 0.0218, 0.4676], ["O", 0.8767, 0.3204, 0.6814], ["O", 0.673, 0.2807, 0.4275], ["Sr", 0.9821, 0.0424, 0.1564], ["Sr", 0.7583, 0.7975, 0.2066], ["Sr", 0.5267, 0.0367, 0.064], ["O", 0.4611, 0.2067, 0.1668], ["Sr", 0.9772, 0.1393, 0.4142], ["O", 0.1435, 0.7945, 0.8115], ["O", 0.3632, 0.7923, 0.6643], ["Sr", 0.2805, 0.6363, 0.7217], ["O", 0.204, 0.3918, 0.1619], ["Sr", 0.5032, 0.4828, 0.8001], ["Sr", 0.8072, 0.2501, 0.0733], ["O", 0.6492, 0.5951, 0.8865], ["O", 0.1275, 0.6005, 0.0004], ["O", 0.3762, 0.6117, 0.9021], ["Sr", 0.4921, 0.6926, 0.5565], ["Hf", 0.6109, 0.2172, 0.8286], ["O", 0.88, 0.8927, 0.091], ["Sr", 0.2913, 0.2417, 0.2468], ["Sr", 0.5371, 0.7186, 0.9874], ["Sr", 0.4453, 0.1272, 0.5776], ["O", 0.358, 0.9228, 0.0169], ["Sr", 0.7373, 0.2074, 0.5903], ["Sr", 0.2048, 0.8955, 0.6678], ["O", 0.5633, 0.0328, 0.4513], ["Sr", 0.5458, 0.3366, 0.0621], ["O", 0.7432, 0.123, 0.7642], ["O", 0.4249, 0.6938, 0.3443], ["Sr", 0.7677, 0.6427, 0.4746], ["Sr", 0.7946, 0.3817, 0.3308], ["O", 0.9051, 0.7694, 0.3647], ["O", 0.705, 0.3866, 0.164], ["O", 0.1379, 0.6451, 0.2845], ["O", 0.6244, 0.662, 0.1468], ["Sr", 0.0702, 0.9757, 0.8991], ["Sr", 0.2703, 0.3949, 0.5547], ["O", 0.8668, 0.8247, 0.5821], ["O", 0.9492, 0.1182, 0.98], ["Hf", 0.5554, 0.6202, 0.2776], ["O", 0.4918, 0.1087, 0.7652], ["Sr", 0.3219, 0.2123, 0.8306], ["Hf", 0.1653, 0.1367, 0.6124], ["Sr", 0.9915, 0.4104, 0.5794], ["Hf", 0.254, 0.9722, 0.1229], ["Sr", 0.6855, 0.8983, 0.5086], ["Sr", 0.7744, 0.9807, 0.9491], ["O", 0.3662, 0.3685, 0.3934], ["O", 0.0905, 0.8101, 0.5219], ["O", 0.2657, 0.0297, 0.5408], ["Sr", 0.5685, 0.4298, 0.5418], ["Sr", 0.0512, 0.6295, 0.4409], ["O", 0.6253, 0.9562, 0.2014], ["O", 0.4603, 0.4988, 0.1913], ["Sr", 0.8843, 0.248, 0.847], ["O", 0.64, 0.7537, 0.3666], ["O", 0.6726, 0.5763, 0.6261], ["O", 0.6029, 0.3089, 0.6899], ["O", 0.7181, 0.3396, 0.8992], ["Hf", 0.9564, 0.8915, 0.4671], ["Sr", 0.719, 0.7343, 0.7713], ["O", 0.4113, 0.5221, 0.6283], ["O", 0.8711, 0.1887, 0.2547], ["O", 0.1035, 0.2544, 0.5212], ["Sr", 0.1034, 0.2647, 0.0281], ["O", 0.905, 0.606, 0.8066], ["O", 0.2931, 0.238, 0.6501], ["Sr", 0.9943, 0.724, 0.6988], ["Sr", 0.6986, 0.0976, 0.3276], ["Sr", 0.7605, 0.4708, 0.7609], ["O", 0.1615, 0.0853, 0.7638], ["O", 0.6245, 0.5198, 0.3769], ["O", 0.895, 0.6484, 0.1162]]}, "run_times": ["r²SCAN and HSE06 on the channel in our DFT code, 2 runs (3 to 12 atoms): 22 to 28 s each on 16 vCPUs (AMD EPYC, Intel Xeon).", "melt and quench of the film with PET-MAD, 16 runs (121 atoms): 1,746 to 2,391 s each on 4 vCPUs (AMD EPYC).", "relaxation of the sheet on the film with PET-MAD and D3, 16 runs (157 atoms): 181 to 822 s each on 4 vCPUs (AMD EPYC, Intel Xeon).", "r²SCAN+rVV10 relaxation of the stack in our DFT code, 16 runs (157 atoms): 100 to 412 s each on 16 vCPUs (AMD EPYC, Intel Xeon).", "melt, quench and vibrations of the glass with PET-MAD, on its energy's gradient, 6 runs (101 atoms): 2,494 to 2,676 s each on 4 vCPUs (AMD EPYC).", "r²SCAN relaxation of the glass in our DFT code, 6 runs (101 atoms): 129 to 634 s each on 16 vCPUs (AMD EPYC, Intel Xeon).", "levels of the glass in our DFT code, once with HSE06 and twice with dielectric-dependent PBE0, 6 runs (101 atoms): 382 to 730 s each on 16 vCPUs (AMD EPYC, Intel Xeon)."]}